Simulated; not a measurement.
{"formula": "Hf7TiO16", "space_group": "P1", "property": "dielectric response", "method": {"name": "r²SCAN perturbation theory, at 0 K", "program": "dft", "known_error": "In our tests against measurements, in r²SCAN, electronic permittivities under 5, in transition metals' compounds, were typically 10% off (4 crystals), and static ones from 20 to 40 were 16% off (20, mostly measured at room temperature)."}, "notes": ["The indices and the reflectance, at normal incidence, hold well below the gap and above the vibrations, and the polarisability is by Clausius and Mossotti's relation. A single permittivity is a mean over directions, and the single index and the reflectance follow from the mean electronic permittivity. The principal indices are listed lowest first, and the birefringence is their spread.", "Tensors have x along a and y in the plane of a and b, and a Born tensor is that of the atom at its site's listed position, with a row for each direction of the field. An element's sites are numbered in the structure's order.", "The listed frequencies are harmonic, at Γ and transverse, with each degenerate set given once. Stability away from Γ wasn't calculated.", "The static permittivity is for a cell that keeps its shape, so it leaves out any part from a piezoelectric strain.", "The values leave out spin–orbit coupling.", "The remaining notes are on the crystal's structure and ground state.", "In a wide-gap oxide of Ti, V, Nb, Ta, Mo or W, the gap in r²SCAN is typically 0 to 15% below the measured edge of absorption, by our tests."], "caution": "Some of these results are doubtful; see the notes after them.", "structure": {"cell": {"a": 7.06, "b": 7.124, "c": 7.235, "alpha": 118.87, "beta": 119.17, "gamma": 90.49}, "sites": [["Hf", "1a", 0, 0, 0], ["Hf", "1a", 0.0075, 0.5163, 0.0634], ["Hf", "1a", 0.0269, 0.5351, 0.5632], ["Hf", "1a", 0.4781, 0.4805, 0.4979], ["Hf", "1a", 0.4913, 0.5043, 0.9958], ["Hf", "1a", 0.5164, 0.0303, 0.5565], ["Hf", "1a", 0.9709, 0.9864, 0.4948], ["Ti", "1a", 0.5167, 0.0335, 0.071], ["O", "1a", 0.0901, 0.3517, 0.2545], ["O", "1a", 0.1578, 0.5201, 0.8902], ["O", "1a", 0.1704, 0.915, 0.8098], ["O", "1a", 0.2937, 0.1664, 0.6597], ["O", "1a", 0.3516, 0.706, 0.3921], ["O", "1a", 0.3646, 0.1249, 0.3001], ["O", "1a", 0.3793, 0.6273, 0.7487], ["O", "1a", 0.4819, 0.3355, 0.1593], ["O", "1a", 0.5891, 0.8594, 0.2433], ["O", "1a", 0.6491, 0.0246, 0.9026], ["O", "1a", 0.6568, 0.4096, 0.7998], ["O", "1a", 0.8001, 0.6686, 0.6678], ["O", "1a", 0.8363, 0.2129, 0.3938], ["O", "1a", 0.8638, 0.6293, 0.3029], ["O", "1a", 0.8755, 0.1294, 0.7555], ["O", "1a", 0.9851, 0.8443, 0.1669]], "relaxed_in": "r²SCAN", "starting_structure": "an ordered model of a disordered alloy, made by putting other elements into a structure from the Materials Project or the Crystallography Open Database and relaxing it with the learned potential PET-OMat"}, "values": {"static_permittivity": 26.1, "electronic_permittivity": 4.94, "ionic_permittivity": 21.1, "refractive_index": 2.22, "principal_refractive_indices": [2.195, 2.214, 2.257], "birefringence": 0.062, "reflectance_below_the_gap": 0.144, "electronic_polarisability_Å3_per_formula_unit": 35.7, "static_permittivity_tensor": [[26.4, 0.2, 1.1], [0.2, 29.5, 0.9], [1.1, 0.9, 22.3]], "electronic_permittivity_tensor": [[5.01, 0.09, 0.01], [0.09, 4.98, 0], [0.01, 0, 4.82]], "born_charges_e": [{"site": "Hf1", "mean": 5.25, "tensor": [[5.29, 0.14, 0.19], [0.39, 5.36, 0.28], [-0.14, 0.01, 5.09]]}, {"site": "Hf2", "mean": 5.22, "tensor": [[5.47, 0.27, 0.27], [0.13, 5.1, 0.12], [-0.01, -0.06, 5.08]]}, {"site": "Hf3", "mean": 5.25, "tensor": [[5.19, 0.36, 0.02], [0.25, 5.32, -0.26], [0.15, 0.27, 5.25]]}, {"site": "Hf4", "mean": 5.22, "tensor": [[5.5, 0.19, -0.44], [0.01, 5.02, 0.02], [-0.08, 0.07, 5.14]]}, {"site": "Hf5", "mean": 5.32, "tensor": [[5.04, 0.04, 0.36], [0.26, 5.91, 0.21], [0.15, -0.04, 5.02]]}, {"site": "Hf6", "mean": 5.31, "tensor": [[5.17, 0.33, -0.51], [0.2, 5.58, -0.33], [-0.03, -0.14, 5.18]]}, {"site": "Hf7", "mean": 5.22, "tensor": [[5.52, 0, -0.17], [0.02, 4.98, -0.23], [0.1, -0.24, 5.16]]}, {"site": "Ti", "mean": 5.22, "tensor": [[5.52, 0.22, 0.33], [0.22, 5.09, 0.11], [-0.01, -0.01, 5.05]]}, {"site": "O1", "mean": -2.56, "tensor": [[-2.26, 0.02, 0.12], [0.09, -2.83, -0.25], [0.08, -0.24, -2.6]]}, {"site": "O2", "mean": -2.67, "tensor": [[-3.49, -0.23, 0.31], [-0.26, -2.02, 0.71], [0.52, 0.81, -2.51]]}, {"site": "O3", "mean": -2.64, "tensor": [[-2.95, 0.02, -0.5], [-0.11, -2.19, -0.03], [-0.43, -0.05, -2.77]]}, {"site": "O4", "mean": -2.63, "tensor": [[-3.43, -0.19, -0.28], [-0.22, -2.02, -0.74], [-0.46, -0.81, -2.43]]}, {"site": "O5", "mean": -2.7, "tensor": [[-2.01, -0.16, -0.59], [-0.14, -3.62, -0.31], [-0.78, -0.43, -2.48]]}, {"site": "O6", "mean": -2.55, "tensor": [[-2.28, -0.13, -0.11], [-0.06, -2.7, 0.28], [-0.12, 0.3, -2.67]]}, {"site": "O7", "mean": -2.58, "tensor": [[-2.93, 0.13, 0.27], [0.08, -2.23, 0.12], [0.26, 0.13, -2.58]]}, {"site": "O8", "mean": -2.67, "tensor": [[-1.94, 0.12, 0.69], [0.05, -3.81, 0.16], [0.76, 0.24, -2.26]]}, {"site": "O9", "mean": -2.58, "tensor": [[-2.19, -0.1, 0.07], [0.04, -3.03, -0.18], [-0.03, -0.19, -2.52]]}, {"site": "O10", "mean": -2.64, "tensor": [[-3.61, -0.46, 0.76], [-0.47, -1.82, 0.7], [1.01, 0.87, -2.49]]}, {"site": "O11", "mean": -2.59, "tensor": [[-2.82, 0.03, -0.33], [0.02, -2.26, 0.06], [-0.38, 0.05, -2.68]]}, {"site": "O12", "mean": -2.69, "tensor": [[-3.44, -0.27, -0.33], [-0.35, -2.08, -0.83], [-0.44, -0.95, -2.54]]}, {"site": "O13", "mean": -2.65, "tensor": [[-2.09, -0.2, -0.95], [-0.09, -3.21, -0.22], [-1.07, -0.47, -2.64]]}, {"site": "O14", "mean": -2.6, "tensor": [[-2.25, 0.02, -0.16], [0.07, -2.86, 0.24], [-0.12, 0.29, -2.69]]}, {"site": "O15", "mean": -2.65, "tensor": [[-2.95, 0.08, 0.23], [0.04, -2.29, 0.14], [0.26, 0.2, -2.72]]}, {"site": "O16", "mean": -2.62, "tensor": [[-2.07, -0.22, 0.73], [-0.18, -3.4, 0.23], [0.8, 0.37, -2.38]]}], "infrared_active_frequencies_cm-1": [96, 102, 104, 105, 108, 116, 118, 120, 122, 124, 131, 141, 150, 153, 169, 203, 223, 227, 230, 235, 245, 260, 268, 276, 284, 294, 296, 305, 308, 315, 328, 336, 339, 366, 373, 380, 382, 385, 396, 400, 419, 451, 462, 470, 472, 475, 487, 494, 502, 508, 511, 522, 534, 538, 547, 560, 563, 564, 589, 601, 646, 661, 677, 696, 705, 706, 716, 719, 752], "permittivity_that_each_adds": [0.1, 0.15, 0.01, 0.13, 0.84, 0.04, 0.74, 0.27, 0.24, 0.38, 0.05, 0.4, 2.1, 0.4, 0.05, 2.32, 0.27, 0.08, 0.49, 0.71, 0.48, 2.27, 0.33, 0.09, 0.72, 0.13, 0.02, 0.66, 0.63, 0.1, 0.08, 0.13, 1.0, 0.07, 0.26, 0.19, 0.86, 0.45, 0.46, 0.68, 0.55, 0.4, 0.0, 0.09, 0.04, 0.08, 0.05, 0.05, 0.01, 0.0, 0.15, 0.0, 0.12, 0.02, 0.02, 0.0, 0.01, 0.01, 0.02, 0.02, 0.03, 0.0, 0.01, 0.0, 0.0, 0.0, 0.0, 0.0, 0.06], "other_optical_frequencies_cm-1": [], "highest_polar_longitudinal_frequency_cm-1": 801}, "ground_state": {"method": "r²SCAN", "program": "dft", "energy_above_hull_meV_per_atom": 38, "magnetic_order": "none"}, "notes_on_the_results": {"notes": ["The k-mesh may be coarse for the vibrations. It wasn't refined further, since a small error in their forces would change the static permittivity by under 4%.", "Of the 21.1 that the ions add to the mean permittivity, 2.32 comes from the vibration at 203 cm⁻¹ (kinetic energy 66% O and 32% Hf), 2.27 from that at 260 cm⁻¹ (71% O and 25% Hf) and 2.10 from that at 150 cm⁻¹ (48% Hf and 44% O). The lowest vibration that adds 0.1 or more is at 102 cm⁻¹ (93% Hf), and adds 0.15. The polar vibrations' mean frequency, weighted by what each adds and taken over inverse squares, is 196 cm⁻¹.", "The lowest optical vibration's kinetic energy is 95% Hf, and the highest one's 99% O."]}, "run_times": {"this_property": ["r²SCAN DFPT Γ-point phonons, permittivity and Born charges with their ground state (24 atoms, 48 k-points, 48-point k-mesh for the density and further k-points of its own for the field's response): 3.3 min on 16 vCPUs (AMD EPYC)."]}}